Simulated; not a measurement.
{"formula": "Zn2Sc2O5", "space_group": "R3m", "property": "piezoelectric response", "method": {"name": "r²SCAN, from the Berry phases and stresses of strained cells, the Born charges and the vibrations at Γ, at 0 K", "program": "dft", "known_error": "In our tests of r²SCAN on three crystals like wurtzite, d₃₃ was 2 to 20% from the measured one, and a soft crystal's coefficients, or those whose electrons' and atoms' parts largely cancel, can be much further off."}, "notes": ["The coefficients are the independent ones of one domain, in Voigt's notation, with x along a and y in the plane of a and b. e is for a held strain, and d for a free crystal. Both change sign in the inverted crystal.", "The remaining notes are on the crystal's structure and ground state.", "The gap in r²SCAN is typically 20 to 30% too narrow, by our tests."], "caution": "Some of these results are doubtful; see the notes after them.", "structure": {"cell": {"a": 3.341, "c": 34.065}, "sites": [["Zn", "3a", 0, 0, 0], ["Zn", "3a", 0, 0, 0.1607], ["Sc", "3a", 0, 0, 0.4138], ["Sc", "3a", 0, 0, 0.5801], ["O", "3a", 0, 0, 0.0808], ["O", "3a", 0, 0, 0.2181], ["O", "3a", 0, 0, 0.3516], ["O", "3a", 0, 0, 0.4765], ["O", "3a", 0, 0, 0.9427]], "relaxed_in": "r²SCAN", "starting_structure": "a calculated one from the Alexandria database"}, "values": {"largest_longitudinal_e_C_per_m2": 0.16, "largest_longitudinal_d_pC_per_N": 0.9, "largest_shear_d_pC_per_N": 1.3, "size_of_hydrostatic_d_pC_per_N": 0.1, "largest_longitudinal_g_mV_m_per_N": 6.7, "largest_thickness_coupling_k2_percent": 0.1, "largest_shear_thickness_coupling_k2_percent": 0.1, "largest_clamped_film_e31f_C_per_m2": 0.15, "largest_harvesting_figure_GPa": 0.16, "e_C_per_m2": {"e15": -0.02, "e22": 0.02, "e31": -0.09, "e33": 0.16}, "d_pC_per_N": {"d15": -0.5, "d22": 0.3, "d31": -0.4, "d33": 0.9}, "elastic_constants_GPa": {"C11": 259, "C12": 159, "C13": 92.8, "C33": 255, "C44": 47.4, "C14": -2.1}}, "ground_state": {"method": "r²SCAN", "program": "dft", "energy_above_hull_meV_per_atom": 106, "magnetic_order": "none"}, "notes_on_the_results": {"notes": ["The longitudinal e is largest in size along c, at +0.16 C/m². Of that, +0.03 comes from the electrons with the atoms held, and +0.13 from the atoms' shifts, to which the vibration at 171 cm⁻¹ (53% O, 34% Sc and 12% Zn, by kinetic energy) gives +0.08.", "A plate's most nearly longitudinal thickness vibration has a coupling k² of up to 0.1%, with the plate's normal along c. Along it, the static permittivity with the cell held is 15.8, and the stiffness against stretching is 255 GPa. A shear thickness vibration's k² is up to 0.1%, with the normal along (x, y, z) = (0.00, −0.58, 0.82). Its motion is along (x, y, z) = (0.00, 0.86, 0.51), with an e of 0.10 C/m² in size and a stiffness at zero field of 76.6 GPa. The static permittivity along that normal is 15.8.", "In a film that its substrate holds in the plane, the transverse coefficient e₃₁,f, which is the charge on its faces for a stretch in the plane, is up to 0.15 C/m² in size, with the film's normal along any direction 2° from c. With that normal, e₃₁,f is −0.15 C/m² for any stretch in the plane. Of the −0.15, −0.03 comes from the electrons with the atoms held, and −0.12 from the atoms' shifts, to which the vibration at 171 cm⁻¹ (53% O, 34% Sc and 12% Zn, by kinetic energy) gives −0.07. The harvesting figure e₃₁,f²/ε is up to 0.16 GPa, with the normal along (x, y, z) = (0.02, 0.00, 1.00), where the film's relative permittivity is 15.8.", "In size, the largest longitudinal d is 0.9 pC/N, along c. The largest voltage coefficient g of a plate with electrodes on its faces, which is d over the free crystal's permittivity, both along its normal, is 6.7 mV m/N, along c. The largest shear coefficient of any cut is 1.3 pC/N in size, with the field along (x, y, z) = (0.00, −0.57, 0.82), and the shear in a plane that contains the field. The hydrostatic coefficient, which is the polarisation that an equal pressure on all sides gives, is 0.1 pC/N in size. For a field along the polar axis, in whichever sense gives the larger result, the least of the three principal strain coefficients is −0.4 pC/N. That is no further from zero than its error of 0.8 pC/N, so its sign isn't settled."]}, "run_times": {"this_property": ["r²SCAN DFPT Γ-point phonons, permittivity and Born charges with their ground state (9 atoms, 100 k-points, further k-points of its own for the field's response): 31 s on 4 vCPUs (Intel Xeon 6975P-C).", "r²SCAN single point with Berry-phase polarisation, 5 runs (9 atoms, 8×8×8 k-mesh): 14 to 30 s each on 4 vCPUs (AMD EPYC), summing to 2.0 min.", "Together these used 10 vCPU-minutes."]}}